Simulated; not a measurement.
{"material": "Mg₂Y on InAlP₂(110)", "family": "metallic compounds on III–V and II–VI semiconductors", "design": {"semiconductor": "InAlP2", "face": "(110)", "contact": "Mg2Y"}, "name": "Mg₂Y on InAlP₂(110)", "semiconductor": "InAlP2", "semiconductor_face": "(110)", "contact": "Mg2Y", "contact_structure": "relaxed from COD 1538856", "contact_space_group": "P6_3/mmc", "spin": "none, so any magnetic order is left out", "terminating_element": null, "segregated_element": null, "method": "Periodic cells of alternating semiconductor and contact, each with two interfaces and its own orientation of the contact, which takes the strain. The learned potential PET-MAD chose each cell's endings and arrangement. Our DFT code then relaxed all but the semiconductor's middle in r²SCAN (PAW, 480 eV). A barrier joins r²SCAN's Fermi level to the bulk's HSE06 band edges through the electrostatic potential in that middle, with spin–orbit coupling in the valence edge. It and the interface energy are means of the cell's two interfaces. The interface energy is against the bulk semiconductor and the strained contact, whose strain energy is the learned potential's, at the chemical potentials given, which are in the middle of any range that is left free, and against the pure element for any added atoms. That with no reservoir has each cell at the potentials that favour it least, of those that the two crystals allow with the difference between the two mixed elements held as given. A relaxation has settled once its forces are under 0.12 eV/Å and the next step promises under 0.03 eV, or once they are under 0.35 eV/Å and two steps have gained under 0.03 eV.", "check_against_measurements": {"summary": "This method failed its comparison with measurements on such contacts. Against 47 published barriers of cleanly laid contacts on III–V crystals, nearly all pure metals and two on an antimony-covered face, it was 0.30 eV off (root mean square), and 0.19 eV too low on average. The difference between two contacts on one crystal was 0.22 eV off, which is worse than the 0.17 eV of predicting none, though the difference between two semiconductors under one metal did beat that. These compounds, the ordered alloys and interface energies are unchecked. So these values are this method's, and aren't known to be a real contact's.", "properties": {}}, "notes": ["every interface is clean and at 0 K; the search lets the outer 3 to 4 Å of each crystal mix, which for a reactive metal can take up most or all of the contact, as that may be only 11 Å thick", "the search is short and can miss the lowest arrangement, and the barriers have no image lowering or band bending", "the k-mesh is shifted to leave out the zone's centre, so states at a band's very edge aren't sampled; a negative barrier means that the Fermi level lies in the band, and its size is rough", "VASP supplied the band edges' small steps from the k-mesh to the true extrema, and the spin–orbit shift", "the two mixed elements' chemical potentials differ as the energies of formation of InP and AlP do, or as nearly as the contact allows", "InAlP₂ is an ordered crystal, which stands for the alloy with equal parts"], "caution": "Some of these results are doubtful; see the notes after them.", "electron_barrier_eV": 0.79, "hole_barrier_eV": 1.44, "hse06_band_gap_eV": 2.23, "interface_energy_J_per_m2": -0.73, "interface_energy_with_no_reservoir_J_per_m2": -0.55, "values_are": "means over the cells", "cells_without_a_result": 0, "barrier_standard_error_eV": 0.11, "barrier_standard_error_is": "from the difference between a cell's two interfaces", "chemical_potentials_against_the_elements_eV": {"In": -0.36, "Al": -1.1, "P": -0.36, "Mg": -0.09, "Y": -0.18}, "cells": [{"contact_face": "(10-10)", "contact_strains_percent": [1.8, -6.0], "area_angstrom2": 114.2, "formula": "Al30In34Mg32P65Y25", "electron_barrier_eV": 0.76, "hole_barrier_eV": 1.48, "interface_energy_J_per_m2": -0.68, "rough_electron_barriers_at_the_semiconductors_upper_and_lower_faces_from_the_field_in_its_middle_eV": [0.54, 0.97], "k_mesh": [6, 2, 1], "largest_force_eV_per_angstrom": 0.081, "relaxation_settled": true, "thickest_mixed_layer_angstrom": 3.1, "contact_atoms": 57, "contact_atoms_over_3.6_angstrom_from_the_semiconductors": 24, "structure_from_the_learned_potential": {"lattice_angstrom": [[0.0, 5.692, 0.0], [-20.059, 0.0, 0.0], [5.941, -2.484, 38.567]], "species": ["Mg", "Mg", "Mg", "Mg", "In", "Y", "Y", "Y", "Mg", "Y", "In", "P", "In", "Y", "Y", "In", "Y", "In", "P", "P", "P", "P", "Y", "P", "P", "P", "P", "P", "Al", "Al", "Al", "Al", "Al", "In", "In", "In", "In", "In", "P", "P", "P", "P", "P", "Al", "P", "Al", "P", "Al", "P", "Al", "P", "Al", "P", "In", "In", "In", "In", "In", "P", "P", "P", "P", "P", "Al", "P", "Al", "P", "Al", "P", "Al", "P", "Al", "P", "In", "In", "In", "In", "In", "P", "P", "P", "P", "P", "Al", "P", "Al", "P", "Al", "P", "Al", "P", "Al", "P", "In", "In", "In", "In", "In", "P", "P", "P", "P", "P", "Al", "P", "Al", "P", "Al", "P", "Al", "P", "Al", "P", "P", "P", "In", "In", "P", "In", "P", "P", "In", "In", "Al", "Al", "Al", "P", "P", "Al", "P", "P", "P", "Mg", "Y", "Al", "P", "In", "P", "Y", "P", "Y", "Y", "In", "Y", "P", "In", "In", "P", "Y", "Y", "Y", "Mg", "Mg", "Mg", "Y", "Mg", "Mg", "Mg", "Mg", "Mg", "Mg", "Mg", "Mg", "Mg", "Mg", "Mg", "Y", "Y", "Y", "Y", "Mg", "Mg", "Mg", "Mg", "Y", "Y", "Y", "Y", "Mg", "Mg", "Mg", "Mg", "Mg", "Mg", "Mg", "Mg"], "cartesian_positions_angstrom": [[-9.712, 3.036, -15.727], [-9.677, 5.854, -15.669], [-19.596, 3.251, -15.479], [-19.668, 5.985, -15.403], [-4.654, 2.065, -14.966], [-16.475, 4.454, -14.693], [-12.684, 4.403, -14.758], [-6.762, 4.384, -14.786], [-14.592, 1.527, -14.634], [-2.88, 4.766, -14.571], [-1.177, 1.902, -13.43], [-5.2, 5.913, -13.266], [-9.785, 4.393, -13.216], [-17.838, 1.678, -12.672], [-11.651, 1.569, -12.596], [-19.873, 4.575, -12.605], [-7.721, 1.442, -12.545], [-14.555, 3.159, -12.289], [-16.801, 4.491, -12.0], [-12.143, 4.396, -12.005], [-3.694, 4.963, -11.977], [-7.605, 4.186, -11.951], [-4.007, 2.231, -11.831], [-9.933, 1.208, -10.318], [-14.053, 1.326, -10.285], [-6.03, 1.281, -10.073], [-18.09, 1.411, -10.009], [-2.026, 1.437, -10.038], [-16.175, 5.689, -10.018], [-0.026, 5.775, -10.056], [-12.005, 5.61, -9.974], [-7.958, 5.477, -9.957], [-3.949, 5.726, -9.735], [-10.035, 2.704, -8.178], [-14.058, 2.766, -8.127], [-6.058, 2.789, -8.049], [-18.053, 2.912, -8.004], [-1.922, 2.864, -7.995], [-15.999, 4.402, -8.026], [-12.029, 4.325, -8.017], [-20.05, 4.464, -8.042], [-8.062, 4.306, -7.955], [-4.021, 4.291, -7.92], [-16.047, 0.0, -6.018], [-18.053, 1.294, -6.018], [-12.035, 0.0, -6.018], [-14.041, 1.294, -6.018], [-8.024, 0.0, -6.018], [-10.03, 1.294, -6.018], [-4.012, 0.0, -6.018], [-6.018, 1.294, -6.018], [-20.059, 0.0, -6.018], [-2.006, 1.294, -6.018], [-18.053, 2.846, -4.012], [-14.041, 2.846, -4.012], [-10.03, 2.846, -4.012], [-6.018, 2.846, -4.012], [-2.006, 2.846, -4.012], [-16.047, 4.398, -4.012], [-12.035, 4.398, -4.012], [-8.024, 4.398, -4.012], [-4.012, 4.398, -4.012], [-20.059, 4.398, -4.012], [-16.047, 0.0, -2.006], [-18.053, 1.294, -2.006], [-12.035, 0.0, -2.006], [-14.041, 1.294, -2.006], [-8.024, 0.0, -2.006], [-10.03, 1.294, -2.006], [-4.012, 0.0, -2.006], [-6.018, 1.294, -2.006], [-20.059, 0.0, -2.006], [-2.006, 1.294, -2.006], [-18.053, 2.846, 0.0], [-14.041, 2.846, 0.0], [-10.03, 2.846, 0.0], [-6.018, 2.846, 0.0], [-2.006, 2.846, 0.0], [-16.047, 4.398, 0.0], [-12.035, 4.398, 0.0], [-8.024, 4.398, 0.0], [-4.012, 4.398, 0.0], [-20.059, 4.398, 0.0], [-16.047, 0.0, 2.006], [-18.053, 1.294, 2.006], [-12.035, 0.0, 2.006], [-14.041, 1.294, 2.006], [-8.024, 0.0, 2.006], [-10.03, 1.294, 2.006], [-4.012, 0.0, 2.006], [-6.018, 1.294, 2.006], [-20.059, 0.0, 2.006], [-2.006, 1.294, 2.006], [-18.053, 2.846, 4.012], [-14.041, 2.846, 4.012], [-10.03, 2.846, 4.012], [-6.018, 2.846, 4.012], [-2.006, 2.846, 4.012], [-16.047, 4.398, 4.012], [-12.035, 4.398, 4.012], [-8.024, 4.398, 4.012], [-4.012, 4.398, 4.012], [-20.059, 4.398, 4.012], [-16.047, 0.0, 6.018], [-18.053, 1.294, 6.018], [-12.035, 0.0, 6.018], [-14.041, 1.294, 6.018], [-8.024, 0.0, 6.018], [-10.03, 1.294, 6.018], [-4.012, 0.0, 6.018], [-6.018, 1.294, 6.018], [-20.059, 0.0, 6.018], [-2.006, 1.294, 6.018], [-16.073, 4.338, 7.938], [-12.031, 4.363, 7.986], [-2.005, 2.938, 7.826], [-6.027, 2.919, 7.894], [-8.054, 4.45, 8.085], [-14.049, 2.824, 8.041], [-20.022, 4.486, 8.12], [-4.009, 4.499, 8.129], [-18.05, 2.783, 8.104], [-10.049, 2.786, 8.124], [-16.016, 5.626, 9.879], [-12.155, 5.618, 9.98], [-8.135, 5.848, 10.074], [-14.07, 1.323, 10.054], [-1.71, 1.656, 10.024], [-19.676, 0.208, 10.097], [-6.203, 1.642, 10.091], [-10.16, 1.336, 10.272], [-17.794, 1.505, 10.287], [-5.508, 4.459, 10.523], [-2.284, 4.572, 10.518], [-3.964, 1.678, 10.844], [-15.936, 4.547, 12.039], [-12.993, 4.084, 12.143], [-7.35, 5.011, 12.215], [-15.561, 1.8, 12.328], [-0.173, 4.886, 12.245], [-0.974, 2.03, 12.712], [-6.971, 2.195, 12.798], [-3.946, 3.47, 12.806], [-11.093, 1.689, 12.907], [-3.698, 0.418, 12.851], [-18.173, 3.716, 13.336], [-9.538, 4.456, 13.389], [-13.407, 0.481, 13.625], [-1.838, 4.885, 14.675], [-15.521, 4.918, 14.836], [-5.763, 4.954, 14.762], [-13.672, 2.297, 15.188], [-18.549, 0.975, 14.851], [-3.742, 1.958, 14.996], [-11.818, 4.87, 15.372], [-8.832, 0.609, 15.709], [-8.729, 3.488, 15.991], [-18.735, 3.966, 16.073], [-6.269, 2.009, 16.628], [-16.259, 2.077, 16.708], [-11.214, 2.029, 17.001], [-1.072, 1.993, 16.456], [-13.763, 0.655, 17.84], [-3.708, 0.555, 17.558], [-13.743, 3.534, 17.843], [-3.702, 3.446, 17.567], [-10.583, 4.877, 18.709], [-0.632, 4.863, 18.472], [-6.866, 4.85, 18.451], [-16.802, 4.944, 18.56], [-8.696, 1.985, 18.593], [-18.755, 2.043, 18.387], [-13.721, 4.932, 20.42], [-3.745, 4.826, 20.17], [-11.882, 2.056, 20.438], [-1.854, 1.984, 20.181], [-15.61, 2.122, 20.412], [-5.603, 1.974, 20.223], [-8.699, 0.57, 21.203], [-18.791, 0.7, 20.984], [-8.718, 3.367, 21.211], [-18.739, 3.493, 21.095], [-6.22, 4.783, 22.049], [-16.23, 5.005, 22.074], [-11.207, 4.853, 22.237], [-1.253, 4.787, 21.974]]}, "structure_relaxed_in_r2scan": {"lattice_angstrom": [[0.0, 5.692, 0.0], [-20.059, 0.0, 0.0], [5.942, -2.473, 38.671]], "species": ["Mg", "Mg", "Mg", "Mg", "In", "Y", "Y", "Y", "Mg", "Y", "In", "P", "In", "Y", "Y", "In", "Y", "In", "P", "P", "P", "P", "Y", "P", "P", "P", "P", "P", "Al", "Al", "Al", "Al", "Al", "In", "In", "In", "In", "In", "P", "P", "P", "P", "P", "Al", "P", "Al", "P", "Al", "P", "Al", "P", "Al", "P", "In", "In", "In", "In", "In", "P", "P", "P", "P", "P", "Al", "P", "Al", "P", "Al", "P", "Al", "P", "Al", "P", "In", "In", "In", "In", "In", "P", "P", "P", "P", "P", "Al", "P", "Al", "P", "Al", "P", "Al", "P", "Al", "P", "In", "In", "In", "In", "In", "P", "P", "P", "P", "P", "Al", "P", "Al", "P", "Al", "P", "Al", "P", "Al", "P", "P", "P", "In", "In", "P", "In", "P", "P", "In", "In", "Al", "Al", "Al", "P", "P", "Al", "P", "P", "P", "Mg", "Y", "Al", "P", "In", "P", "Y", "P", "Y", "Y", "In", "Y", "P", "In", "In", "P", "Y", "Y", "Y", "Mg", "Mg", "Mg", "Y", "Mg", "Mg", "Mg", "Mg", "Mg", "Mg", "Mg", "Mg", "Mg", "Mg", "Mg", "Y", "Y", "Y", "Y", "Mg", "Mg", "Mg", "Mg", "Y", "Y", "Y", "Y", "Mg", "Mg", "Mg", "Mg", "Mg", "Mg", "Mg", "Mg"], "cartesian_positions_angstrom": [[-9.695, 3.008, -15.725], [-9.665, 5.807, -15.751], [-19.585, 3.257, -15.519], [-19.686, 5.998, -15.398], [-4.542, 2.138, -14.991], [-16.51, 4.441, -14.643], [-12.685, 4.378, -14.8], [-6.773, 4.354, -14.741], [-14.602, 1.487, -14.647], [-2.9, 4.874, -14.536], [-1.297, 2.005, -13.558], [-5.263, 6.003, -13.287], [-9.793, 4.443, -13.218], [-17.939, 1.616, -12.7], [-11.646, 1.568, -12.615], [-19.851, 4.52, -12.598], [-7.747, 1.472, -12.446], [-14.501, 3.106, -12.29], [-16.738, 4.438, -11.98], [-12.114, 4.434, -12.031], [-3.833, 4.956, -11.975], [-7.646, 4.21, -11.917], [-3.962, 2.212, -11.846], [-9.934, 1.206, -10.294], [-14.06, 1.319, -10.265], [-6.028, 1.292, -10.051], [-18.083, 1.388, -10.007], [-2.014, 1.376, -10.033], [-16.169, 5.682, -10.013], [-0.005, 5.735, -10.067], [-12.009, 5.612, -9.977], [-7.946, 5.478, -9.919], [-3.964, 5.727, -9.733], [-10.04, 2.712, -8.178], [-14.058, 2.772, -8.125], [-6.05, 2.806, -8.043], [-18.053, 2.905, -8.013], [-1.922, 2.847, -8.023], [-16.003, 4.401, -8.013], [-12.03, 4.33, -8.008], [-20.047, 4.451, -8.031], [-8.068, 4.303, -7.928], [-4.013, 4.295, -7.912], [-16.047, 0.0, -6.018], [-18.053, 1.294, -6.018], [-12.035, 0.0, -6.018], [-14.041, 1.294, -6.018], [-8.024, 0.0, -6.018], [-10.03, 1.294, -6.018], [-4.012, 0.0, -6.018], [-6.018, 1.294, -6.018], [-20.059, 0.0, -6.018], [-2.006, 1.294, -6.018], [-18.053, 2.846, -4.012], [-14.041, 2.846, -4.012], [-10.03, 2.846, -4.012], [-6.018, 2.846, -4.012], [-2.006, 2.846, -4.012], [-16.047, 4.398, -4.012], [-12.035, 4.398, -4.012], [-8.024, 4.398, -4.012], [-4.012, 4.398, -4.012], [-20.059, 4.398, -4.012], [-16.047, 0.0, -2.006], [-18.053, 1.294, -2.006], [-12.035, 0.0, -2.006], [-14.041, 1.294, -2.006], [-8.024, 0.0, -2.006], [-10.03, 1.294, -2.006], [-4.012, 0.0, -2.006], [-6.018, 1.294, -2.006], [-20.059, 0.0, -2.006], [-2.006, 1.294, -2.006], [-18.053, 2.846, 0.0], [-14.041, 2.846, 0.0], [-10.03, 2.846, 0.0], [-6.018, 2.846, 0.0], [-2.006, 2.846, 0.0], [-16.047, 4.398, 0.0], [-12.035, 4.398, 0.0], [-8.024, 4.398, 0.0], [-4.012, 4.398, 0.0], [-20.059, 4.398, 0.0], [-16.047, 0.0, 2.006], [-18.053, 1.294, 2.006], [-12.035, 0.0, 2.006], [-14.041, 1.294, 2.006], [-8.024, 0.0, 2.006], [-10.03, 1.294, 2.006], [-4.012, 0.0, 2.006], [-6.018, 1.294, 2.006], [-20.059, 0.0, 2.006], [-2.006, 1.294, 2.006], [-18.053, 2.846, 4.012], [-14.041, 2.846, 4.012], [-10.03, 2.846, 4.012], [-6.018, 2.846, 4.012], [-2.006, 2.846, 4.012], [-16.047, 4.398, 4.012], [-12.035, 4.398, 4.012], [-8.024, 4.398, 4.012], [-4.012, 4.398, 4.012], [-20.059, 4.398, 4.012], [-16.047, 0.0, 6.018], [-18.053, 1.294, 6.018], [-12.035, 0.0, 6.018], [-14.041, 1.294, 6.018], [-8.024, 0.0, 6.018], [-10.03, 1.294, 6.018], [-4.012, 0.0, 6.018], [-6.018, 1.294, 6.018], [-20.059, 0.0, 6.018], [-2.006, 1.294, 6.018], [-16.084, 4.341, 7.938], [-12.04, 4.353, 7.97], [-2.003, 2.928, 7.836], [-6.032, 2.923, 7.894], [-8.062, 4.453, 8.075], [-14.06, 2.824, 8.04], [-20.033, 4.483, 8.1], [-4.01, 4.498, 8.104], [-18.06, 2.783, 8.107], [-10.056, 2.784, 8.128], [-16.034, 5.624, 9.887], [-12.173, 5.597, 9.974], [-8.139, 5.843, 10.065], [-14.077, 1.314, 10.034], [-1.738, 1.641, 10.027], [-19.685, 0.167, 10.082], [-6.23, 1.665, 10.096], [-10.174, 1.304, 10.237], [-17.82, 1.491, 10.279], [-5.531, 4.473, 10.487], [-2.327, 4.581, 10.509], [-3.993, 1.635, 10.857], [-15.926, 4.57, 12.066], [-12.915, 4.08, 12.197], [-7.344, 5.032, 12.188], [-15.542, 1.831, 12.307], [-0.178, 4.817, 12.167], [-0.933, 1.974, 12.683], [-7.052, 2.192, 12.811], [-3.966, 3.428, 12.803], [-11.071, 1.688, 12.888], [-3.693, 0.374, 12.829], [-18.155, 3.823, 13.372], [-9.555, 4.457, 13.343], [-13.412, 0.505, 13.581], [-1.809, 4.863, 14.653], [-15.512, 4.963, 14.867], [-5.779, 4.963, 14.746], [-13.638, 2.302, 15.16], [-18.493, 1.078, 14.912], [-3.698, 1.934, 15.01], [-11.827, 4.904, 15.354], [-8.818, 0.604, 15.695], [-8.724, 3.491, 15.958], [-18.712, 4.103, 16.144], [-6.268, 2.015, 16.626], [-16.235, 2.136, 16.727], [-11.203, 2.038, 17.007], [-1.038, 2.015, 16.468], [-13.734, 0.669, 17.852], [-3.714, 0.552, 17.598], [-13.741, 3.546, 17.854], [-3.687, 3.452, 17.583], [-10.62, 4.868, 18.758], [-0.634, 4.89, 18.514], [-6.9, 4.834, 18.472], [-16.743, 5.004, 18.586], [-8.71, 1.993, 18.62], [-18.736, 2.094, 18.416], [-13.709, 4.948, 20.438], [-3.732, 4.806, 20.204], [-11.891, 2.057, 20.53], [-1.852, 1.976, 20.24], [-15.598, 2.135, 20.444], [-5.607, 1.948, 20.268], [-8.699, 0.565, 21.245], [-18.79, 0.727, 21.009], [-8.717, 3.363, 21.255], [-18.732, 3.524, 21.148], [-6.205, 4.756, 22.1], [-16.211, 5.023, 22.067], [-11.212, 4.856, 22.308], [-1.225, 4.788, 22.033]]}}, {"contact_face": "(0001)", "contact_strains_percent": [-4.3, -6.0], "area_angstrom2": 114.2, "formula": "Al29In30Mg52P65Y32", "electron_barrier_eV": 0.82, "hole_barrier_eV": 1.41, "interface_energy_J_per_m2": -0.79, "depth_of_the_deepest_atom_whose_bonding_differs_from_the_bulks_angstrom": 3.6, "k_mesh": [6, 2, 1], "largest_force_eV_per_angstrom": 0.08, "relaxation_settled": true, "thickest_mixed_layer_angstrom": 3.5, "contact_atoms": 84, "contact_atoms_over_3.6_angstrom_from_the_semiconductors": 47, "structure_from_the_learned_potential": {"lattice_angstrom": [[0.0, 5.692, 0.0], [-20.059, 0.0, 0.0], [8.564, 0.409, 42.773]], "species": ["Mg", "Mg", "Mg", "Mg", "Mg", "Mg", "Mg", "Mg", "Mg", "Mg", "Mg", "Mg", "Y", "P", "Y", "Y", "Y", "P", "In", "In", "In", "Mg", "Y", "Y", "In", "Y", "P", "Mg", "P", "P", "Mg", "P", "Mg", "P", "P", "P", "P", "Al", "P", "Al", "Al", "Al", "Al", "In", "In", "In", "In", "In", "P", "P", "P", "P", "P", "Al", "P", "Al", "P", "Al", "P", "Al", "P", "Al", "P", "In", "In", "In", "In", "In", "P", "P", "P", "P", "P", "Al", "P", "Al", "P", "Al", "P", "Al", "P", "Al", "P", "In", "In", "In", "In", "In", "P", "P", "P", "P", "P", "Al", "P", "Al", "P", "Al", "P", "Al", "P", "Al", "P", "In", "In", "In", "In", "In", "P", "P", "P", "P", "P", "Al", "P", "Al", "P", "Al", "P", "Al", "P", "Al", "P", "P", "P", "P", "P", "P", "In", "In", "In", "In", "In", "Al", "Al", "Al", "Al", "Y", "P", "P", "P", "Mg", "P", "In", "Mg", "P", "P", "P", "P", "Y", "Y", "Y", "Mg", "P", "Y", "Mg", "Mg", "Y", "Y", "Y", "Y", "Mg", "Mg", "Mg", "Mg", "Mg", "Mg", "Mg", "Mg", "Mg", "Mg", "Mg", "Y", "Y", "Y", "Y", "Mg", "Mg", "Mg", "Mg", "Y", "Y", "Y", "Y", "Mg", "Mg", "Mg", "Mg", "Mg", "Mg", "Mg", "Mg", "Mg", "Mg", "Mg", "Mg", "Y", "Y", "Y", "Y", "Mg", "Mg", "Mg", "Mg", "Y", "Y", "Y", "Y"], "cartesian_positions_angstrom": [[-10.012, 1.896, -16.969], [-10.045, 4.695, -16.928], [-2.805, 0.858, -16.839], [-14.955, 1.957, -16.774], [-20.009, 4.936, -16.668], [-17.551, 3.442, -16.666], [-14.959, 4.842, -16.669], [-7.505, 3.265, -16.645], [-5.057, 4.769, -16.531], [-12.497, 0.518, -16.581], [-0.133, 2.091, -16.431], [-5.221, 1.876, -15.254], [-17.345, 0.632, -14.819], [-9.334, 3.185, -14.865], [-12.178, 3.411, -14.681], [-2.385, 4.206, -14.524], [-8.357, 0.274, -14.54], [-1.963, 1.398, -14.412], [-15.554, 3.339, -14.247], [-19.163, 3.437, -14.0], [-11.318, 0.646, -13.734], [-5.574, 4.572, -13.487], [-14.301, 0.49, -12.813], [-19.872, 0.642, -12.559], [-6.936, 2.091, -12.462], [-3.703, 1.6, -12.292], [-16.884, 5.173, -12.303], [-9.933, 3.03, -12.194], [-12.227, 4.392, -12.127], [-7.814, 4.576, -12.126], [-17.111, 2.545, -11.984], [-3.514, 4.408, -11.956], [-1.017, 3.575, -11.466], [-14.137, 1.364, -10.226], [-9.982, 1.339, -10.207], [-1.861, 1.371, -10.151], [-5.834, 1.274, -10.132], [-12.039, 5.72, -10.13], [-18.22, 1.366, -10.048], [-7.95, 5.687, -10.047], [-16.174, 5.793, -10.007], [-3.872, 5.56, -9.884], [-0.004, 5.546, -9.772], [-10.045, 2.796, -8.119], [-14.017, 2.828, -8.108], [-6.052, 2.801, -8.088], [-2.009, 2.797, -8.021], [-18.028, 2.844, -8.001], [-12.032, 4.416, -8.078], [-16.047, 4.394, -8.071], [-8.021, 4.385, -8.037], [-4.003, 4.323, -7.941], [-0.008, 4.301, -7.839], [-16.047, 0.0, -6.018], [-18.053, 1.294, -6.018], [-12.035, 0.0, -6.018], [-14.041, 1.294, -6.018], [-8.024, 0.0, -6.018], [-10.03, 1.294, -6.018], [-4.012, 0.0, -6.018], [-6.018, 1.294, -6.018], [-20.059, 0.0, -6.018], [-2.006, 1.294, -6.018], [-18.053, 2.846, -4.012], [-14.041, 2.846, -4.012], [-10.03, 2.846, -4.012], [-6.018, 2.846, -4.012], [-2.006, 2.846, -4.012], [-16.047, 4.398, -4.012], [-12.035, 4.398, -4.012], [-8.024, 4.398, -4.012], [-4.012, 4.398, -4.012], [-20.059, 4.398, -4.012], [-16.047, 0.0, -2.006], [-18.053, 1.294, -2.006], [-12.035, 0.0, -2.006], [-14.041, 1.294, -2.006], [-8.024, 0.0, -2.006], [-10.03, 1.294, -2.006], [-4.012, 0.0, -2.006], [-6.018, 1.294, -2.006], [-20.059, 0.0, -2.006], [-2.006, 1.294, -2.006], [-18.053, 2.846, 0.0], [-14.041, 2.846, 0.0], [-10.03, 2.846, 0.0], [-6.018, 2.846, 0.0], [-2.006, 2.846, 0.0], [-16.047, 4.398, 0.0], [-12.035, 4.398, 0.0], [-8.024, 4.398, 0.0], [-4.012, 4.398, 0.0], [-20.059, 4.398, 0.0], [-16.047, 0.0, 2.006], [-18.053, 1.294, 2.006], [-12.035, 0.0, 2.006], [-14.041, 1.294, 2.006], [-8.024, 0.0, 2.006], [-10.03, 1.294, 2.006], [-4.012, 0.0, 2.006], [-6.018, 1.294, 2.006], [-20.059, 0.0, 2.006], [-2.006, 1.294, 2.006], [-18.053, 2.846, 4.012], [-14.041, 2.846, 4.012], [-10.03, 2.846, 4.012], [-6.018, 2.846, 4.012], [-2.006, 2.846, 4.012], [-16.047, 4.398, 4.012], [-12.035, 4.398, 4.012], [-8.024, 4.398, 4.012], [-4.012, 4.398, 4.012], [-20.059, 4.398, 4.012], [-16.047, 0.0, 6.018], [-18.053, 1.294, 6.018], [-12.035, 0.0, 6.018], [-14.041, 1.294, 6.018], [-8.024, 0.0, 6.018], [-10.03, 1.294, 6.018], [-4.012, 0.0, 6.018], [-6.018, 1.294, 6.018], [-20.059, 0.0, 6.018], [-2.006, 1.294, 6.018], [-12.122, 4.347, 8.0], [-8.07, 4.362, 7.968], [-20.012, 4.412, 8.054], [-4.077, 4.541, 8.028], [-16.09, 4.342, 8.054], [-2.085, 3.002, 7.914], [-6.016, 2.898, 7.978], [-10.125, 2.816, 8.024], [-14.004, 2.649, 8.148], [-18.542, 2.203, 8.382], [-0.47, 0.541, 9.521], [-14.747, 5.189, 9.772], [-8.064, 5.826, 9.824], [-3.992, 0.241, 9.969], [-17.876, 4.926, 10.187], [-6.068, 1.452, 10.108], [-10.026, 1.359, 10.082], [-2.289, 1.82, 10.11], [-11.665, 5.159, 10.333], [-13.616, 1.368, 10.411], [-18.164, 2.123, 11.301], [-5.795, 3.467, 11.586], [-15.543, 4.204, 11.778], [-20.046, 5.894, 11.864], [-3.606, 4.664, 11.931], [-7.841, 4.949, 11.997], [-1.023, 3.365, 12.157], [-8.874, 2.433, 12.231], [-15.467, 1.276, 12.487], [-11.992, 1.323, 12.748], [-11.219, 3.944, 12.808], [-5.689, 0.59, 12.99], [-2.3, 0.683, 13.409], [-17.437, 3.922, 13.482], [-13.704, 4.122, 13.909], [-18.998, 1.024, 14.21], [-9.203, 5.252, 14.346], [-4.01, 3.588, 14.404], [-10.774, 2.388, 15.405], [-7.173, 2.389, 15.383], [-13.728, 1.264, 15.638], [-1.426, 2.352, 15.867], [-16.342, 2.494, 15.897], [-16.326, 5.401, 15.93], [-18.976, 3.865, 16.02], [-1.469, 5.159, 16.046], [-4.113, 0.894, 16.074], [-6.503, 5.204, 16.148], [-11.552, 5.157, 16.304], [-13.984, 3.921, 17.833], [-9.028, 0.96, 17.883], [-4.007, 3.767, 17.919], [-18.959, 1.004, 17.837], [-12.324, 1.11, 18.522], [-7.379, 3.764, 18.464], [-2.311, 0.956, 18.491], [-17.27, 3.879, 18.489], [-10.668, 3.889, 19.229], [-5.702, 0.927, 19.191], [-0.596, 3.806, 19.102], [-15.609, 1.059, 19.131], [-13.164, 2.525, 21.054], [-8.193, 5.288, 21.057], [-3.162, 2.388, 20.986], [-18.167, 5.285, 21.025], [-13.184, 5.321, 21.077], [-8.185, 2.398, 21.052], [-3.155, 5.179, 20.984], [-18.153, 2.384, 21.021], [-15.626, 3.888, 21.042], [-10.644, 1.046, 21.107], [-5.638, 3.798, 21.034], [-0.578, 0.951, 20.966], [-10.676, 3.922, 22.993], [-5.651, 0.951, 22.925], [-0.586, 3.76, 22.821], [-15.669, 1.032, 22.891], [-12.364, 1.147, 23.63], [-7.333, 3.845, 23.554], [-2.31, 0.911, 23.432], [-17.308, 3.807, 23.611], [-14.027, 4.052, 24.25], [-9.02, 1.036, 24.284], [-3.985, 3.773, 24.133], [-18.952, 0.9, 24.253]]}, "structure_relaxed_in_r2scan": {"lattice_angstrom": [[0.0, 5.692, 0.0], [-20.059, 0.0, 0.0], [8.555, 0.433, 42.88]], "species": ["Mg", "Mg", "Mg", "Mg", "Mg", "Mg", "Mg", "Mg", "Mg", "Mg", "Mg", "Mg", "Y", "P", "Y", "Y", "Y", "P", "In", "In", "In", "Mg", "Y", "Y", "In", "Y", "P", "Mg", "P", "P", "Mg", "P", "Mg", "P", "P", "P", "P", "Al", "P", "Al", "Al", "Al", "Al", "In", "In", "In", "In", "In", "P", "P", "P", "P", "P", "Al", "P", "Al", "P", "Al", "P", "Al", "P", "Al", "P", "In", "In", "In", "In", "In", "P", "P", "P", "P", "P", "Al", "P", "Al", "P", "Al", "P", "Al", "P", "Al", "P", "In", "In", "In", "In", "In", "P", "P", "P", "P", "P", "Al", "P", "Al", "P", "Al", "P", "Al", "P", "Al", "P", "In", "In", "In", "In", "In", "P", "P", "P", "P", "P", "Al", "P", "Al", "P", "Al", "P", "Al", "P", "Al", "P", "P", "P", "P", "P", "P", "In", "In", "In", "In", "In", "Al", "Al", "Al", "Al", "Y", "P", "P", "P", "Mg", "P", "In", "Mg", "P", "P", "P", "P", "Y", "Y", "Y", "Mg", "P", "Y", "Mg", "Mg", "Y", "Y", "Y", "Y", "Mg", "Mg", "Mg", "Mg", "Mg", "Mg", "Mg", "Mg", "Mg", "Mg", "Mg", "Y", "Y", "Y", "Y", "Mg", "Mg", "Mg", "Mg", "Y", "Y", "Y", "Y", "Mg", "Mg", "Mg", "Mg", "Mg", "Mg", "Mg", "Mg", "Mg", "Mg", "Mg", "Mg", "Y", "Y", "Y", "Y", "Mg", "Mg", "Mg", "Mg", "Y", "Y", "Y", "Y"], "cartesian_positions_angstrom": [[-10.004, 1.877, -16.917], [-10.049, 4.681, -16.914], [-2.824, 0.819, -16.906], [-14.963, 1.949, -16.797], [-20.006, 4.917, -16.665], [-17.546, 3.444, -16.681], [-14.94, 4.822, -16.636], [-7.501, 3.238, -16.619], [-5.039, 4.688, -16.54], [-12.491, 0.527, -16.664], [-0.192, 2.067, -16.361], [-5.211, 1.795, -15.206], [-17.332, 0.63, -14.82], [-9.34, 3.226, -14.884], [-12.23, 3.398, -14.692], [-2.371, 4.188, -14.497], [-8.376, 0.255, -14.5], [-2.087, 1.375, -14.44], [-15.558, 3.325, -14.2], [-19.154, 3.439, -14.02], [-11.387, 0.654, -13.809], [-5.554, 4.524, -13.446], [-14.302, 0.448, -12.755], [-19.932, 0.626, -12.622], [-6.998, 2.019, -12.459], [-3.712, 1.614, -12.238], [-16.9, 5.165, -12.292], [-9.908, 3.036, -12.224], [-12.184, 4.4, -12.132], [-7.749, 4.562, -12.122], [-17.187, 2.551, -11.981], [-3.456, 4.416, -11.926], [-0.971, 3.549, -11.412], [-14.134, 1.345, -10.197], [-9.978, 1.338, -10.218], [-1.875, 1.371, -10.136], [-5.834, 1.274, -10.122], [-12.025, 5.72, -10.125], [-18.203, 1.376, -10.011], [-7.935, 5.687, -10.066], [-16.177, 5.786, -10.0], [-3.886, 5.546, -9.864], [0.004, 5.574, -9.79], [-10.036, 2.792, -8.132], [-14.019, 2.833, -8.104], [-6.044, 2.81, -8.092], [-1.997, 2.803, -8.024], [-18.036, 2.863, -7.993], [-12.025, 4.414, -8.077], [-16.046, 4.399, -8.055], [-8.021, 4.391, -8.042], [-3.996, 4.319, -7.922], [-0.012, 4.325, -7.855], [-16.047, 0.0, -6.018], [-18.053, 1.294, -6.018], [-12.035, 0.0, -6.018], [-14.041, 1.294, -6.018], [-8.024, 0.0, -6.018], [-10.03, 1.294, -6.018], [-4.012, 0.0, -6.018], [-6.018, 1.294, -6.018], [-20.059, 0.0, -6.018], [-2.006, 1.294, -6.018], [-18.053, 2.846, -4.012], [-14.041, 2.846, -4.012], [-10.03, 2.846, -4.012], [-6.018, 2.846, -4.012], [-2.006, 2.846, -4.012], [-16.047, 4.398, -4.012], [-12.035, 4.398, -4.012], [-8.024, 4.398, -4.012], [-4.012, 4.398, -4.012], [-20.059, 4.398, -4.012], [-16.047, 0.0, -2.006], [-18.053, 1.294, -2.006], [-12.035, 0.0, -2.006], [-14.041, 1.294, -2.006], [-8.024, 0.0, -2.006], [-10.03, 1.294, -2.006], [-4.012, 0.0, -2.006], [-6.018, 1.294, -2.006], [-20.059, 0.0, -2.006], [-2.006, 1.294, -2.006], [-18.053, 2.846, 0.0], [-14.041, 2.846, 0.0], [-10.03, 2.846, 0.0], [-6.018, 2.846, 0.0], [-2.006, 2.846, 0.0], [-16.047, 4.398, 0.0], [-12.035, 4.398, 0.0], [-8.024, 4.398, 0.0], [-4.012, 4.398, 0.0], [-20.059, 4.398, 0.0], [-16.047, 0.0, 2.006], [-18.053, 1.294, 2.006], [-12.035, 0.0, 2.006], [-14.041, 1.294, 2.006], [-8.024, 0.0, 2.006], [-10.03, 1.294, 2.006], [-4.012, 0.0, 2.006], [-6.018, 1.294, 2.006], [-20.059, 0.0, 2.006], [-2.006, 1.294, 2.006], [-18.053, 2.846, 4.012], [-14.041, 2.846, 4.012], [-10.03, 2.846, 4.012], [-6.018, 2.846, 4.012], [-2.006, 2.846, 4.012], [-16.047, 4.398, 4.012], [-12.035, 4.398, 4.012], [-8.024, 4.398, 4.012], [-4.012, 4.398, 4.012], [-20.059, 4.398, 4.012], [-16.047, 0.0, 6.018], [-18.053, 1.294, 6.018], [-12.035, 0.0, 6.018], [-14.041, 1.294, 6.018], [-8.024, 0.0, 6.018], [-10.03, 1.294, 6.018], [-4.012, 0.0, 6.018], [-6.018, 1.294, 6.018], [-20.059, 0.0, 6.018], [-2.006, 1.294, 6.018], [-12.111, 4.348, 7.984], [-8.064, 4.368, 7.959], [-20.02, 4.382, 8.028], [-4.054, 4.53, 8.021], [-16.06, 4.374, 8.043], [-2.07, 2.97, 7.933], [-6.006, 2.91, 7.985], [-10.112, 2.823, 8.025], [-14.004, 2.671, 8.127], [-18.65, 2.132, 8.392], [-0.508, 0.488, 9.496], [-14.731, 5.216, 9.764], [-8.064, 5.831, 9.807], [-3.993, 0.23, 9.954], [-17.848, 4.88, 10.14], [-6.07, 1.436, 10.079], [-10.016, 1.362, 10.064], [-2.291, 1.801, 10.137], [-11.662, 5.178, 10.315], [-13.602, 1.397, 10.364], [-18.176, 2.097, 11.312], [-5.784, 3.388, 11.636], [-15.475, 4.226, 11.764], [-20.003, 5.851, 11.826], [-3.594, 4.628, 11.917], [-7.814, 4.9, 11.93], [-1.004, 3.36, 12.181], [-8.875, 2.412, 12.236], [-15.453, 1.313, 12.448], [-11.993, 1.365, 12.701], [-11.242, 3.931, 12.766], [-5.656, 0.536, 12.943], [-2.314, 0.682, 13.37], [-17.418, 3.917, 13.43], [-13.672, 4.173, 13.931], [-18.995, 0.987, 14.185], [-9.254, 5.277, 14.215], [-4.01, 3.574, 14.408], [-10.732, 2.368, 15.278], [-7.177, 2.393, 15.254], [-13.679, 1.271, 15.647], [-1.417, 2.327, 15.868], [-16.301, 2.493, 15.87], [-16.312, 5.401, 15.9], [-18.962, 3.845, 16.022], [-1.46, 5.138, 16.036], [-4.136, 0.888, 16.078], [-6.551, 5.22, 16.127], [-11.495, 5.123, 16.341], [-13.958, 3.924, 17.832], [-9.026, 1.009, 17.857], [-4.001, 3.749, 17.921], [-18.964, 1.009, 17.861], [-12.305, 1.107, 18.552], [-7.389, 3.811, 18.486], [-2.324, 0.943, 18.503], [-17.257, 3.886, 18.487], [-10.673, 3.916, 19.33], [-5.743, 0.943, 19.214], [-0.606, 3.816, 19.15], [-15.621, 1.069, 19.17], [-13.176, 2.524, 21.103], [-8.211, 5.297, 21.096], [-3.176, 2.386, 21.022], [-18.188, 5.286, 21.057], [-13.196, 5.326, 21.129], [-8.205, 2.408, 21.071], [-3.173, 5.176, 21.023], [-18.172, 2.388, 21.066], [-15.637, 3.885, 21.06], [-10.648, 1.061, 21.17], [-5.651, 3.801, 21.052], [-0.594, 0.956, 21.024], [-10.672, 3.931, 23.045], [-5.675, 0.943, 22.93], [-0.605, 3.756, 22.894], [-15.687, 1.019, 22.904], [-12.358, 1.145, 23.724], [-7.326, 3.837, 23.626], [-2.308, 0.902, 23.525], [-17.314, 3.798, 23.705], [-13.992, 4.048, 24.291], [-9.015, 1.033, 24.381], [-4.014, 3.762, 24.191], [-18.935, 0.894, 24.391]]}}], "notes_on_the_results": {"notes": ["in cell 2 the two interfaces together are rich in the semiconductor's anions, as the search could choose among a face's endings and add atoms; a real contact with fewer to draw on could have another barrier", "in all of its cells the two crystals have mixed, so the interface isn't abrupt: the barrier there is that of the mixed layer found, and not of the contact's own crystal and face, and the interface energy includes the heat of that reaction, as far as this thin cell and short search let it go", "the search could add or remove atoms at the chemical potentials given, as if from a reservoir, and the interface energy includes what that gained; had the two crystals been their only source, with pure elements left over or the alloy's proportions shifted, the same cells would give −0.55 J/m², or less if those elements reacted in turn"]}, "run_times": ["structure search with the learned potential PET-MAD, 2 runs (186 to 208 atoms): 1,190 to 1,254 s each on 16 vCPUs (AMD EPYC).", "r²SCAN relaxation in our DFT code, 2 runs (186 to 208 atoms): 196 to 294 s each on 16 vCPUs (AMD EPYC, Intel Xeon).", "r²SCAN single point in our DFT code (186 atoms): 1,554 s on 16 vCPUs (AMD EPYC).", "r²SCAN single point in our DFT code (208 atoms): 211 s on 60 vCPUs (AMD EPYC)."]}